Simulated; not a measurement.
{"formula": "BaAg2ZnF8", "space_group": "P-1", "property": "magnetic ground state among collinear orders", "method": {"name": "r²SCAN", "program": "dft", "known_error": "On insulators without a U in our tests, it told rightly whether a magnet has a net moment or is an antiferromagnet in 124 of 135, missed measured ordered moments by 0.4 μB on average, and gave an order to 9 of 22 that really have none. Its competing phases and elements may have used one too. Put on one zero, their energies agreed within 0.13 meV per atom in nine of ten, but about one magnetic run in fifty ended in another state."}, "notes": ["The moments are spins alone, and a site's is that within a sphere whose radius is about 0.4 of its atom's shortest bond.", "A label such as F1 counts that element's sites, in the structure's order."], "caution": "Some of these results are doubtful; see the notes after them.", "structure": {"cell": {"a": 4.574, "b": 5.212, "c": 7.721, "alpha": 84.26, "beta": 91.31, "gamma": 87.13}, "sites": [["Ag", "2i", 0.4709, 0.4885, 0.2841], ["Ba", "1a", 0, 0, 0], ["Zn", "1b", 0, 0, 0.5], ["F", "2i", 0.1296, 0.7657, 0.3152], ["F", "2i", 0.1587, 0.7692, 0.7221], ["F", "2i", 0.3369, 0.2309, 0.4859], ["F", "2i", 0.4532, 0.2685, 0.9402]], "relaxed_in": "r²SCAN", "starting_structure": "a calculated one from the Alexandria database"}, "values": {"magnetic_order": "antiferromagnetic", "kind_of_order_is_decided_in_this_method": true, "net_moment_μB_per_formula_unit": 0.0, "site_moments_μB": {"Ag": [0.55, -0.55], "F1": [0.09, -0.09], "F2": [0.09, -0.09], "F3": [0.1, -0.1], "F4": [0.1, -0.1]}, "list_of_orders": [{"order": "the ground state's order (spins opposed in all of the Ag–Ag pairs at 3.35 Å, none at 4.39 Å, none at 4.57 Å and all at 5.21 Å)", "energy_meV_per_magnetic_atom": -11.0}, {"order": "spins opposed in none of the Ag–Ag pairs at 3.35 Å, none at 4.39 Å, all at 4.57 Å and none at 5.21 Å", "energy_meV_per_magnetic_atom": -10.8}, {"order": "spins opposed in none of the Ag–Ag pairs at 3.35 Å, all at 4.39 Å, all at 4.57 Å and none at 5.21 Å", "energy_meV_per_magnetic_atom": -10.1}, {"order": "spins opposed in all of the Ag–Ag pairs at 3.35 Å, all at 4.39 Å, none at 4.57 Å and all at 5.21 Å", "energy_meV_per_magnetic_atom": -10.0}, {"order": "parallel spins", "energy_meV_per_magnetic_atom": 0}]}, "ground_state": {"method": "r²SCAN", "program": "dft", "energy_above_hull_meV_per_atom": 62}, "notes_on_the_results": {"notes": ["By their coarse meshes of k-points, the list's energies can be several meV off.", "Spins are opposed in all of the Ag–Ag pairs at 3.35 Å and in none at 4.39 Å. The spins form (011) layers 2.0 to 2.5 Å apart, two up and two down.", "This is the lowest state found from 17 collinear starts. The list's distances and energies, per Ag, are from rougher runs with fewer k-points, on the structure relaxed from parallel spins. With the full k-points, and relaxed only where that promised a gain, this state lies 11.0 meV per Ag below parallel spins. Relaxing this order promised next to no gain, so its structure is the one to which the parallel start relaxed. The list leaves out further states, from −8.8 up.", "Without a U, the gap in r²SCAN of a compound with moments on an open d shell can be several times too narrow."]}}